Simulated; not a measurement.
{"subject": "InP with Ca on 6.25% of the In sites (1.2×10²¹ cm⁻³)", "series": ["Dopants on 6.25% of the In sites of InP (1.2×10²¹ cm⁻³)", "Ca on In in InP"], "host": {"name": "InP", "space_group": "F-43m", "conventional_vectors_ang": {"a": [5.886, 0.0, 0.0], "b": [0.0, 5.886, 0.0], "c": [0.0, 0.0, 5.886]}, "about": "Its lattice was relaxed beforehand in our DFT code, with r²SCAN+rVV10.", "conduction_edge_at": "Γ", "valence_edge_at": "Γ"}, "cell": {"about": "One neutral dopant in a periodic cell with the undoped lattice, so the dopants form an ordered array, all of them substitutional, with no pairs, clusters or compensating defects. It doesn't show whether so much can be dissolved, or how much of it would be active in a real sample. In particular, one neutral dopant can't form a negative DX centre by taking another's electron.", "formula": "In15P16Ca", "nearest_dopants_apart_ang": 10.2, "vectors_ang": [[-5.886, 5.886, 5.886], [5.886, -5.886, 5.886], [5.886, 5.886, -5.886]]}, "structure": {"method": "r²SCAN in VASP 6.6.1 (our patched build), on a k-mesh of 3×3×3, through Γ, with our own optimiser. PBEsol first relaxed 6 starts with no symmetry in a cell of 64 atoms: the dopant on its site, with its neighbours moved out or in, with a bond broken in either of two ways, and shaken. r²SCAN then relaxed the lowest few there, each with the symmetry that it nearly had, and the best once more with no symmetry and a bond stretched. The lowest, and up to three others that might be lower at this concentration, were then relaxed in this cell. A form with less symmetry is taken only if it's lower by about 0.03 eV. In r²SCAN, a dopant whose valence differs from the replaced atom's began with a moment, and unless one is given lost it, or was lower without it. A hybrid's own relaxation, which wasn't run, might trap a carrier that this leaves free.", "site": "In site, beside 4 P", "point_group": "-43m", "keeps_the_site's_symmetry": true, "dopant's_move_ang": 0.0, "bonds_ang": ["P 2.722", "P 2.722", "P 2.722", "P 2.722"], "the_replaced_atom's_bonds_ang": ["P 2.549", "P 2.549", "P 2.549", "P 2.549"], "atoms_near_the_dopant_ang": ["Ca 0.000 0.000 0.000", "P 1.571 -1.571 -1.571", "P -1.571 1.571 -1.571", "P -1.571 -1.571 1.571", "P 1.571 1.571 1.571", "In -0.024 -2.966 2.966", "In -0.024 2.966 -2.966", "In -2.966 -0.024 2.966", "In 2.966 2.966 0.024", "In 2.966 0.024 2.966", "In -2.966 2.966 -0.024", "In 0.024 2.966 2.966", "In 0.024 -2.966 -2.966", "In 2.966 -0.024 -2.966", "In 2.966 -2.966 -0.024", "In -2.966 0.024 -2.966", "In -2.966 -2.966 0.024"]}, "lattice_strain": {"method": "r²SCAN in VASP 6.6.1 (our patched build): the doped cell's stress, less the undoped cell's and corrected for the plane waves' cutoff and the forces left on its atoms, over the host's stiffness. This is the strain that would free the cell, to first order, averaged over the dopant's orientations. It includes the free carriers' own effect. The bands below are at the undoped lattice, and the gap's further change is the undoped host's under this strain, in r²SCAN.", "known_error": "Against measured lattices, for 17 dopants in Si, Ge, diamond, GaAs, GaSb and two oxides, the median error in the strain over the dopants' density was 0.25 Å³, or 9%, with every sign right, which passed our check. In those oxides, Nb's in SrTiO₃ was 1% too large, and Sn's in In₂O₃ 37% too small. It has no layered host.", "mean_linear_strain_percent": 0.517, "linear_strain_over_the_dopants'_density_ang3": 4.22, "gap's_further_change_eV": -0.091}, "bands": {"method": "Each method is a self-consistent run in VASP 6.6.1 (our patched build) on the structure above, with a Gaussian smearing of 0.08 eV and no spin–orbit coupling. Our own script unfolds its orbitals by projecting them on the host's Bloch states. A doped cell's band edge is where most of the weight of the host's edge state has gone, so the dopant's own states may lie in the gap beyond it. Where the dopant splits degenerate states, an edge or valley is the mean of those that fold onto one k-point of the cell. Changes are from the same cell with no dopant, and an edge's own shift is against the mean potential at the cores of the host's atoms beyond the dopant's neighbours. A share on an atom is that of the weight within all the atoms' spheres. Carriers count as free where over half of their orbital (or 35%, if that gives a whole number of them) lies on the host's few states nearest the edge, or nearly all on its nearest dozen, and the edge itself holds some. Two filled orbitals that share one such state evenly count as one. The plane waves reach 330 eV, with the PAW files Ca_sv, In_d_GW and P_GW. The undoped host's Fermi surface for that many carriers comes from fine k-meshes of its primitive cell, in the same method, at 0 K, and gives the rigid bands' values. The unfolded band's shift and slope at 4 pairs of k-points then give the values with the dopant, and those with the same carriers in a uniform background in its place. Those points lie away from the array's Bragg planes, on HSE06's surface for the nearest of 0.5, 1, 2 or 3 carriers in the cell. An ordered array also slows an orbital just by mixing in the host's states that it folds nearby, as a random alloy wouldn't. So the slope is divided by that which the same mixture of up to 14 of the nearest would have in the rigid bands. The Fermi level and the edges keep the array's repulsion between those states, except among nearly level ones, whose mean is taken. The optical mass is ne²/ε₀ωp², with ωp unscreened, so a measured plasma edge lies lower by about √ε∞. It has no enhancement by phonons. None of these functionals has the carriers' dynamical screening, which narrows a real doped crystal's gap, and only the hybrid has part of their exchange. The absorption edge is the lowest vertical transition that the carriers don't block, whether or not it's allowed, with no excitons or band tails. The band that holds no carriers is taken to shift as its edge does. The array folds host states near the valence edge onto each other, and the dopant's self-consistent potential mixes them. The scattering potential is the root-mean-square matrix element between those that first become nearly level, about 0.25 eV from the edge and 0.76 Å⁻¹ apart, times the cell's volume. Where a second band is nearly level at the same wavevector, the mean includes the element with it too, which may be zero by symmetry. In the Born approximation the rate of scattering between them goes as its square. It isn't a mobility, and says nothing of scattering between other states. It's left out where the dopant mixes them strongly with further levels.", "known_error": "The masses missed our check against measured plasma energies: for 10 pairs of host and dopant, HSE06's median error was 32%, and the meta-GGAs' 19 to 34%. In HSE06, Mo in In₂O₃ got no mass, and counts as a miss. P in Ge was within 1%, Sn in In₂O₃ about 10% too light, C in GaAs 45% too heavy, and Nb in SrTiO₃ 65% too light. Two labs' masses for Al in ZnO themselves differ by a factor of 1.8. The rise of the absorption edge, or of the Fermi level over the valence edge, missed our check: for 10 donors in oxides and GaN, HSE06's was always above the measured one, by a median of 0.24 eV, or 82%, and the meta-GGAs' by 0.23 to 0.29 eV. It had the right order in 39 of the 41 pairs of one lab's samples that differ by over 0.05 eV. The gap's narrowing by carriers missed our check: for Si in β-Ga₂O₃ and Zn in GaAs, HSE06 gave only about 12% of that inferred from measurements, and the meta-GGAs about 5%. In our tests on F in ZnO and Al in Si, a cutoff of 620 eV with finer grids moved the meta-GGAs' change of gap, Fermi level and mass by at most 1%. For Al in 54 atoms of Si, a finer k-mesh moved HSE06's by 3%, 1% and under 1%. The array's shape matters. For 147 dopants in two shapes of cell, scaled to one concentration, r²SCAN's change of gap differed by a median of 0.012 eV (28% of it), and for one in ten by over 0.04 eV, or more than its own size. Between two shapes of cell, for 120 donors and acceptors in r²SCAN, the dopant's effect on the Fermi level differed by a median of 0.006 eV (2% of its depth), and for one in ten by over 0.04 eV (9%). Its effect on the mass differed by under 4% of the mass for nine in ten. ", "HSE06, a screened hybrid": {"k_mesh": "2×2×2, shifted off Γ", "spin": "It was run without spin.", "outcome": "Each dopant gives 1 free hole to the host's valence band, or 1.2×10²¹ cm⁻³.", "undoped_gap_eV": 1.389, "gap_change_eV": 0.151, "conduction_edge": {"shift_eV": 0.184, "weight_kept_percent": 91, "on_the_dopant_percent": 0.2}, "valence_edge": {"shift_eV": 0.033, "weight_kept_percent": 95, "on_the_dopant_percent": 2.4}, "free_holes": {"with_the_dopant": {"fermi_level_below_the_valence_edge_eV": 0.231, "fermi_level_below_the_conduction_edge_eV": 1.771, "absorption_edge's_rise_eV": 0.603, "optical_mass_in_electron_masses": 0.671, "unscreened_plasma_energy_eV": 1.59}, "undoped_in_a_uniform_background": {"gap_change_eV": -0.009, "fermi_level_below_the_valence_edge_eV": 0.289, "absorption_edge's_rise_eV": 0.501, "optical_mass_in_electron_masses": 0.517, "unscreened_plasma_energy_eV": 1.81}, "undoped_with_rigid_bands": {"fermi_level_below_the_valence_edge_eV": 0.284, "absorption_edge's_rise_eV": 0.506, "optical_mass_in_electron_masses": 0.516, "unscreened_plasma_energy_eV": 1.81, "states_at_the_fermi_level_per_eV_cm3": 6.8e+21}}, "band_at_the_fermi_surface": {"slope_over_the_undoped_band's": 0.77, "at_each_pair_of_k_points": [0.79, 0.77, 0.76, 0.76], "with_only_the_seven_nearest_put_down_to_the_array": 0.76, "with_the_array's_own_slowing": 0.73, "weight_kept_percent": 82, "on_the_dopant_percent": 3.1, "mostly_in_its_shell": "d", "on_the_replaced_atom_when_undoped_percent": 1.6}, "scattering_potential_for_holes_eV_ang3": 34.0}, "r²SCAN, a meta-GGA": {"k_mesh": "6×6×6, shifted off Γ", "spin": "It was started with a moment, and lost it.", "outcome": "Each dopant gives 1 free hole to the host's valence band, or 1.2×10²¹ cm⁻³.", "gap_change_eV": 0.163, "conduction_edge": {"shift_eV": 0.192, "weight_kept_percent": 90, "on_the_dopant_percent": 0.2}, "valence_edge": {"shift_eV": 0.029, "weight_kept_percent": 94, "on_the_dopant_percent": 2.9}, "free_holes": {"with_the_dopant": {"fermi_level_below_the_valence_edge_eV": 0.206, "fermi_level_below_the_conduction_edge_eV": 1.445, "absorption_edge's_rise_eV": 0.586, "optical_mass_in_electron_masses": 0.741, "unscreened_plasma_energy_eV": 1.51}, "undoped_in_a_uniform_background": {"gap_change_eV": 0.024, "fermi_level_below_the_valence_edge_eV": 0.271, "absorption_edge's_rise_eV": 0.511, "optical_mass_in_electron_masses": 0.54, "unscreened_plasma_energy_eV": 1.77}, "undoped_with_rigid_bands": {"fermi_level_below_the_valence_edge_eV": 0.273, "absorption_edge's_rise_eV": 0.49, "optical_mass_in_electron_masses": 0.534, "unscreened_plasma_energy_eV": 1.78, "states_at_the_fermi_level_per_eV_cm3": 7.1e+21}, "rigid_bands'_change_with_spin_orbit_coupling": {"fermi_level's_depth_eV": 0.029, "optical_mass_percent": 4}}, "band_at_the_fermi_surface": {"slope_over_the_undoped_band's": 0.72, "at_each_pair_of_k_points": [0.74, 0.71, 0.72, 0.72], "with_only_the_seven_nearest_put_down_to_the_array": 0.7, "with_the_array's_own_slowing": 0.67, "weight_kept_percent": 76, "on_the_dopant_percent": 3.8, "mostly_in_its_shell": "d", "on_the_replaced_atom_when_undoped_percent": 1.7}, "scattering_potential_for_holes_eV_ang3": 40.0}, "TASK, a meta-GGA made for band gaps": {"k_mesh": "6×6×6, shifted off Γ", "spin": "It was started with a moment, and lost it.", "outcome": "Each dopant gives 1 free hole to the host's valence band, or 1.2×10²¹ cm⁻³.", "gap_change_eV": 0.155, "conduction_edge": {"shift_eV": 0.19, "weight_kept_percent": 89, "on_the_dopant_percent": 0.1}, "valence_edge": {"shift_eV": 0.035, "weight_kept_percent": 95, "on_the_dopant_percent": 2.6}, "free_holes": {"with_the_dopant": {"fermi_level_below_the_valence_edge_eV": 0.217, "fermi_level_below_the_conduction_edge_eV": 2.186, "absorption_edge's_rise_eV": 0.573, "optical_mass_in_electron_masses": 0.719, "unscreened_plasma_energy_eV": 1.53}, "undoped_in_a_uniform_background": {"gap_change_eV": 0.029, "fermi_level_below_the_valence_edge_eV": 0.283, "absorption_edge's_rise_eV": 0.514, "optical_mass_in_electron_masses": 0.52, "unscreened_plasma_energy_eV": 1.8}, "undoped_with_rigid_bands": {"fermi_level_below_the_valence_edge_eV": 0.286, "absorption_edge's_rise_eV": 0.488, "optical_mass_in_electron_masses": 0.514, "unscreened_plasma_energy_eV": 1.81, "states_at_the_fermi_level_per_eV_cm3": 6.8e+21}}, "band_at_the_fermi_surface": {"slope_over_the_undoped_band's": 0.71, "at_each_pair_of_k_points": [0.74, 0.71, 0.71, 0.71], "with_only_the_seven_nearest_put_down_to_the_array": 0.7, "with_the_array's_own_slowing": 0.67, "weight_kept_percent": 77, "on_the_dopant_percent": 3.5, "mostly_in_its_shell": "d", "on_the_replaced_atom_when_undoped_percent": 1.6}, "scattering_potential_for_holes_eV_ang3": 42.0}, "LAK, a meta-GGA made for gaps and bonding": {"k_mesh": "6×6×6, shifted off Γ", "spin": "It was started with a moment, and lost it.", "outcome": "Each dopant gives 1 free hole to the host's valence band, or 1.2×10²¹ cm⁻³.", "gap_change_eV": 0.141, "conduction_edge": {"shift_eV": 0.175, "weight_kept_percent": 91, "on_the_dopant_percent": 0.2}, "valence_edge": {"shift_eV": 0.034, "weight_kept_percent": 94, "on_the_dopant_percent": 2.8}, "free_holes": {"with_the_dopant": {"fermi_level_below_the_valence_edge_eV": 0.193, "fermi_level_below_the_conduction_edge_eV": 1.933, "absorption_edge's_rise_eV": 0.529, "optical_mass_in_electron_masses": 0.795, "unscreened_plasma_energy_eV": 1.46}, "undoped_in_a_uniform_background": {"gap_change_eV": 0.018, "fermi_level_below_the_valence_edge_eV": 0.256, "absorption_edge's_rise_eV": 0.47, "optical_mass_in_electron_masses": 0.575, "unscreened_plasma_energy_eV": 1.71}, "undoped_with_rigid_bands": {"fermi_level_below_the_valence_edge_eV": 0.258, "absorption_edge's_rise_eV": 0.454, "optical_mass_in_electron_masses": 0.569, "unscreened_plasma_energy_eV": 1.72, "states_at_the_fermi_level_per_eV_cm3": 7.5e+21}}, "band_at_the_fermi_surface": {"slope_over_the_undoped_band's": 0.72, "at_each_pair_of_k_points": [0.74, 0.71, 0.71, 0.71], "with_only_the_seven_nearest_put_down_to_the_array": 0.7, "with_the_array's_own_slowing": 0.66, "weight_kept_percent": 76, "on_the_dopant_percent": 3.7, "mostly_in_its_shell": "d", "on_the_replaced_atom_when_undoped_percent": 1.7}, "scattering_potential_for_holes_eV_ang3": 42.0}, "agreement": "The methods agree on the number of free carriers. At the undoped lattice the gap widens in HSE06, r²SCAN, TASK and LAK. Against the rigid bands', the optical mass rises in HSE06, r²SCAN, TASK and LAK."}, "run_times": ["PBEsol relaxation of a doped cell in VASP, 6 runs (64 atoms): 147 to 548 s each on 8 vCPUs (AMD EPYC, Intel Xeon).", "r²SCAN relaxation of a doped cell in VASP, 2 runs (64 atoms): 619 to 3,283 s each on 32 vCPUs (AMD EPYC, Intel Xeon).", "r²SCAN relaxation of a doped cell in VASP (32 atoms): 558 s on 8 vCPUs (Intel Xeon).", "r²SCAN bands of the doped cell in VASP (32 atoms): 961 s on 16 vCPUs (AMD EPYC).", "r²SCAN relaxation of a doped cell in VASP (32 atoms): 194 s on 16 vCPUs (Intel Xeon).", "r²SCAN stress of the doped cell in VASP (32 atoms): 1,403 s on 16 vCPUs (AMD EPYC).", "r²SCAN stress of the undoped cell in VASP (32 atoms): 750 s on 16 vCPUs (AMD EPYC).", "r²SCAN bands of the doped cell in VASP (32 atoms): 713 s on 32 vCPUs (AMD EPYC).", "r²SCAN bands of the undoped cell in VASP (32 atoms): 555 s on 16 vCPUs (AMD EPYC).", "r²SCAN bands of the undoped cell with carriers in a uniform background in VASP (32 atoms): 738 s on 16 vCPUs (AMD EPYC).", "TASK bands of the doped cell in VASP (32 atoms): 717 s on 32 vCPUs (AMD EPYC).", "TASK bands of the undoped cell in VASP (32 atoms): 650 s on 16 vCPUs (AMD EPYC).", "TASK bands of the undoped cell with carriers in a uniform background in VASP (32 atoms): 577 s on 16 vCPUs (AMD EPYC).", "LAK bands of the doped cell in VASP (32 atoms): 893 s on 32 vCPUs (AMD EPYC).", "LAK bands of the undoped cell in VASP (32 atoms): 702 s on 16 vCPUs (AMD EPYC).", "LAK bands of the undoped cell with carriers in a uniform background in VASP (32 atoms): 712 s on 16 vCPUs (AMD EPYC).", "HSE06 bands of the doped cell in VASP (32 atoms): 1,310 s on 32 vCPUs (AMD EPYC).", "HSE06 bands of the undoped cell in VASP (32 atoms): 1,728 s on 32 vCPUs (AMD EPYC).", "HSE06 bands of the undoped cell with carriers in a uniform background in VASP (32 atoms): 1,681 s on 32 vCPUs (AMD EPYC)."]}